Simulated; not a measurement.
{"step": "CH3CH* → CH3C* + H*", "face": "NiAl(110)", "about": "Part of a network of reactions for the thermal atomic layer deposition of NiAl on itself. The slab was cut from the crystal at rev-vdW-DF2's lattice (a = 2.881 Å), and is 6.2 Å thick, with its lowest 50% of atoms held and Al and Ni outermost. In rev-vdW-DF2 it had the lowest surface energy of 8 endings of 5 low-index faces that aren't polar, each in its smallest cell, at chemical potentials midway between those of the film's equilibria with its two neighbouring solids. In rev-vdW-DF2's tests of this slab with Cl, CO and an adatom, a finer k-mesh than the energies' moved an energy of adsorption by up to 0.02 eV (1.2%), a wider cell (where the site was the same) by 0.01 eV (1.1%), and more held layers by 0.04 eV (2.9%), where the percentages are of those energies' mean size.", "method": "Plane-wave PAW DFT in our DFT code. rev-vdW-DF2 made the structures and vibrations, from starts that learned potentials proposed, and r²SCAN+rVV10, optB88-vdW and RPBE are single points on those structures. optB88-vdW is close kin to rev-vdW-DF2, so their agreement shows little, and RPBE has no dispersion, so it binds large fragments too weakly. A star marks what is adsorbed. Each fragment is alone in its cell on a clean face, where a film that grows is crowded and rough. Energies are electronic, with no zero-point energy unless they say so. The slab is Al32Ni32, with its lowest 32 atoms held, in a cell of 0.94 nm² by 22.5 Å, with a dipole correction. Its k-mesh is 2×2 shifted for structures and 3×3 for energies, which are extrapolated from a Gaussian smearing of 0.2 eV. Each energy had a search for lower electronic states. rev-vdW-DF2's also tested for a magnet, and the other methods have spin only where it found one. Wavenumbers are with the slab held still, so by the reduced mass the stretch of a bond to one of its atoms is too low, by up to about half where that atom is much the lighter. Reactants and products are each at their lowest found, and apart, from runs that aren't among those timed here. Atoms count as bonded within 1.22 times the sum of their covalent radii plus 0.1 Å, and hollows of different stacking aren't told apart.", "search": "The learned potential PET-MAD began 18 scans and 40 guesses with the bonds half made, and refined the lowest, which it also tried at 24 other places. Another learned potential climbed from 32 copies of the lowest tops. DFT tried 2 of the lowest paths, and a lower one may exist. Moves between sites and conformers are taken to be faster than the step. One calculator jumped between all these structures, which is the likely cause of any warning on its trajectory's energy.", "known_errors": ["Against 15 barriers of small molecules on Ru, Rh, Ir and NiAl, derived from measurements (three are those of functionals that match molecular beams, one of them RPBE), the mean absolute error was 0.41 eV (46% of the mean size) in rev-vdW-DF2, 0.50 (55%) in r²SCAN+rVV10, 0.35 (39%) in optB88-vdW and 0.16 (18%) in RPBE. On average rev-vdW-DF2 put the 7 from the gas 0.56 eV (77%) too low, the 5 splittings on the surface 0.29 eV (31%) too low and the 3 recombinations 0.28 eV (22%) too high. In rev-vdW-DF2, 29 differences between them of over 0.2 eV (0.87 on average) were 58% off, and 86% had the right sign. So rev-vdW-DF2 missed our pass mark (0.2 eV and 25%, with differences under 50% off and 85% right in sign). RPBE met it. Trends between faces are barely tested. No measured case had a halogen, a precursor or a large ligand, or was on Mo or a silicide.", "A random 162 steps were searched again on PET-MAD alone, about three times as hard and from another seed. In rev-vdW-DF2 its top was over 0.1 eV lower (about 14% of a typical barrier) in 24, and that much higher in 11. Only 10 of the lower ones were converged saddles that lead to the products, and those were at most 0.5 eV lower.", "As a test of the program alone, VASP made r²SCAN+rVV10 single points on the same structures for 1099 steps of smaller fragments without spin. Its barriers differed from our DFT code's by a mean 0.004 eV (0.6% of their mean size), and by at most 0.03."], "outcome": "The top is a saddle that was converged on DFT's forces, with a negative curvature along its mode. DFT relaxations from its two sides gave the structures before and after it. Those could stop at 0.05 eV/Å, so either may be a shelf and no true minimum.", "top_above_the_reactants_eV": {"rev-vdW-DF2": 0.34, "r²SCAN+rVV10": 0.32, "optB88-vdW": 0.4, "RPBE": 0.37, "range": "0.08 eV, 22% of their mean size (0.08 eV without RPBE)"}, "reaction_energy_eV": {"rev-vdW-DF2": -0.36, "r²SCAN+rVV10": -0.44, "optB88-vdW": -0.32, "RPBE": -0.32, "range": "0.12 eV, 33% of their mean size (0.12 eV without RPBE)", "signs": "agree"}, "rates": {"about": "By transition-state theory, at kT/h over the highest in free energy of the top and the two sides, with no tunnelling, diffusion or count of equivalent paths. Where two fragments meet, a constant is per site, and is to be multiplied by both coverages. The adsorbate's atoms vibrate harmonically on a rigid slab, with imaginary modes and those under 50 cm⁻¹ raised to that, which understates the entropy of what is loosely bound.", "°C": [200, 300, 400], "forward": {"rev-vdW-DF2_zero_point_change_to_the_top_eV": -0.12, "rev-vdW-DF2_prefactor_over_the_top_at_300_°C_per_s": "1.3e+13", "log10_rate_constant_per_s": {"rev-vdW-DF2": [10.6, 11.1, 11.5], "r²SCAN+rVV10": [10.8, 11.3, 11.6], "optB88-vdW": [10.0, 10.6, 11.1], "RPBE": [10.3, 10.9, 11.3], "range": [0.8, 0.7, 0.5], "range_without_RPBE": [0.8, 0.7, 0.5]}}, "backward": {"rev-vdW-DF2_zero_point_change_to_the_top_eV": -0.01, "rev-vdW-DF2_prefactor_over_the_top_at_300_°C_per_s": "7.6e+12", "log10_rate_constant_per_s": {"rev-vdW-DF2": [5.4, 6.8, 7.7], "r²SCAN+rVV10": [4.8, 6.3, 7.3], "optB88-vdW": [5.2, 6.6, 7.6], "RPBE": [5.5, 6.9, 7.8], "range": [0.7, 0.6, 0.5], "range_without_RPBE": [0.6, 0.5, 0.4]}}}, "in_rev-vdW-DF2": {"apart": {"CH3CH*": "C to 1 Al and 2 Ni; H to 1 Ni", "CH3C*": "C to 2 Al and 2 Ni", "H*": "H to 1 Al and 2 Ni"}, "along_the_path": {"before": {"eV_against_the_top_on_the_structures_mesh": -0.36, "parting_C1–H2_Å": 1.16, "bonded": "C to 1 Al and 2 Ni; H to 1 Ni"}, "top": {"eV_against_the_top_on_the_structures_mesh": 0.0, "parting_C1–H2_Å": 1.58, "bonded": "C to 2 Al and 2 Ni; H to 1 Ni"}, "after": {"eV_against_the_top_on_the_structures_mesh": -0.71, "parting_C1–H2_Å": 3.08, "bonded": "C to 2 Al and 2 Ni; H to 2 Ni"}}, "at_the_top": {"bonds_to_the_slab_Å": {"C1–Ni(s)": [1.98, 2.0], "C1–Al(s)": [2.21, 2.21], "H2–Ni(s)": [1.47]}, "own_bonds_Å": {"C1–C3": 1.54, "C3–H4": 1.1, "C3–H5": 1.1, "C3–H6": 1.1}, "bader_charge_e": -1.15, "bader_charges_e": {"C1": -1.17, "H2": -0.02, "C3": 0.03, "H4": 0.01, "H5": 0.0, "H6": 0.0}, "work_function_eV": {"clean": 4.89, "with_it": 4.55}, "d_band_centre_of_the_bonded_atoms_when_clean_eV": -1.53, "largest_move_of_a_slab_atom_Å": 0.27, "wavenumbers_cm-1": "735i 95 157 188 252 284 367 468 964 980 1015 1349 1418 1427 2035 2897 2950 2988", "structure_Å": "C1 0.00 0.00 1.05; H2 -0.92 -1.23 1.43; C3 0.19 0.26 2.55; H4 0.83 1.13 2.72; H5 -0.78 0.45 3.06; H6 0.66 -0.60 3.06; Al(s) -1.58 1.17 0.03; Al(s) 1.62 -1.10 0.03; Ni(s) 0.96 1.36 -0.06; Ni(s) -0.96 -1.35 -0.03"}}, "run_times": ["a search for a fragment's poses with the learned potential PET-MAD (70 atoms): 150 s on 16 vCPUs (AMD EPYC).", "a search for a step's saddles with the learned potential PET-MAD (70 atoms): 690 s on 16 vCPUs (AMD EPYC).", "rev-vdW-DF2 search for a saddle and its ends in our DFT code, with the learned potential PET-MAD choosing the steps (70 atoms): 604 s on 16 vCPUs (AMD EPYC).", "rev-vdW-DF2 relaxation of a slab in our DFT code (64 atoms): 23 s on 16 vCPUs (AMD EPYC).", "rev-vdW-DF2 single point on a slab in our DFT code, with a search for lower electronic states, 3 runs (64 to 70 atoms): 11 to 219 s each on 16 vCPUs (AMD EPYC).", "r²SCAN+rVV10 single point on a slab in our DFT code, with a search for lower electronic states, 2 runs (64 to 70 atoms): 71 to 154 s each on 16 vCPUs (AMD EPYC).", "optB88-vdW single point on a slab in our DFT code, with a search for lower electronic states, 2 runs (64 to 70 atoms): 18 to 51 s each on 16 vCPUs (AMD EPYC).", "RPBE single point on a slab in our DFT code, with a search for lower electronic states, 2 runs (64 to 70 atoms): 17 to 42 s each on 16 vCPUs (AMD EPYC).", "searches for saddles and their ends with a learned potential, and not DFT (70 atoms): 13 s on one shared H100.", "rev-vdW-DF2 force constants of an adsorbate by finite differences in our DFT code (70 atoms): 422 s on 16 vCPUs (AMD EPYC)."]}